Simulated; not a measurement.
{"formula": "LaMg3In2", "space_group": "C2/m", "property": "plasma frequency and Fermi velocity", "method": {"name": "r²SCAN", "program": "The DFT code and BoltzTraP2 26.3.1", "known_error": "In our tests on 28 metals, its plasma frequencies missed the measured ones by 13% in the median and were mostly too high, most of all in the magnets Fe and FeSn, at 1.7 and 2.6 times the measured."}, "notes": ["BoltzTraP2 interpolated the bands from 3958 irreducible k-points. The sums over the Fermi surface are at 300 K, without spin–orbit coupling. The plasma frequency is Drude's, unscreened. All electrons are taken to have one mean free path λ, which isn't calculated. Correlations that make electrons heavier are left out."], "structure": {"cell": {"a": 17.53, "b": 4.859, "c": 7.765, "beta": 111.54}, "sites": [["La", "4i", 0.1222, 0, 0.189], ["Mg", "4i", 0.0678, 0, 0.6976], ["Mg", "4i", 0.3059, 0, 0.0836], ["Mg", "4i", 0.3673, 0, 0.4944], ["In", "4i", 0.2326, 0, 0.6804], ["In", "4i", 0.4834, 0, 0.1704]], "relaxed_in": "r²SCAN", "starting_structure": "a calculated one from the Alexandria database"}, "values": {"plasma_frequency_eV": 2.41, "rms_fermi_velocity_1e5_m_per_s": 3.8, "resistivity_times_mean_free_path_1e-16_ohm_m2": 36.9, "lowest_plasma_frequency_eV": 1.75, "highest_plasma_frequency_eV": 2.82, "resistivity_times_mean_free_path_along_best_axis_1e-16_ohm_m2": 28.7, "resistivity_times_mean_free_path_along_worst_axis_1e-16_ohm_m2": 60.1}, "ground_state": {"method": "r²SCAN", "program": "dft", "energy_above_hull_meV_per_atom": 27, "magnetic_order": "none"}, "notes_on_the_results": {"notes": ["The plasma frequency is 2.82 eV along b, 2.52 at 12° from [10−1] and 1.75 at 32° from the normal to the ab plane, with a root mean square of 2.41. On their own k-mesh, these sums have 0.39 states per eV and atom at the Fermi level.", "The resistivity times λ is 28.7 × 10⁻¹⁶ Ω m² along b, 33.4 at 10° from [10−1] and 60.1 at 30° from the normal to the ab plane, with a harmonic mean of 36.9."]}, "run_times": {"this_property": ["r²SCAN single point with band energies, 10 runs (12 atoms, 160 k-points): from 12 s (bands at 72 k-points) to 76 s (bands at 1,979 k-points) on 16 vCPUs (AMD EPYC), summing to 6.5 min.", "BoltzTraP2, band interpolation and Boltzmann transport, 4 runs (12 atoms, 8 bands): from 3 s (72 irreducible k-points) to 12 s (1,429 irreducible k-points) on 4 vCPUs (AMD EPYC), summing to 25 s.", "BoltzTraP2, band interpolation and Boltzmann transport (12 atoms, 8 bands, 3,958 irreducible k-points): 53 s on 32 vCPUs (AMD EPYC).", "Together these used 2.2 vCPU-hours."]}}